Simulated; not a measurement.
{"formula": "Ta4NbRu3", "space_group": "P4/mmm", "property": "Bader charges", "method": {"name": "r²SCAN, with Bader's analysis of the density", "program": "our DFT code", "known_error": "In our tests on over 100 crystals, our DFT code's and VASP's mean charges of an element differed by 0.01 e in the median, and by about 0.3 e at most, in perchlorates, where our DFT code's match a calculation with all the electrons."}, "notes": ["Sites are numbered by element in the order of the structure's list, and are given only where an element's atoms differ by 0.05 e or more.", "A Bader charge is not an oxidation state: in a salt it's usually smaller, and in an alloy it also counts how the atoms share the space.", "Our own script averages the atoms' charges, and gives any maximum of the density on a bond between two like atoms of a non-metal or metalloid to those atoms.", "Electrons between the atoms, as in an electride, count as an atom's unless the density has a maximum there.", "The values leave out spin–orbit coupling."], "values": {"mean_charges_e": {"Ta": 0.95, "Nb": 0.1, "Ru": -1.3}, "charges_of_unlike_sites_e": {"Ru1": -1.25, "Ru2": -1.45, "Ru3": -1.21}, "mean_basin_volumes_Å3": {"Ta": 14.3, "Nb": 15.3, "Ru": 18.8}}, "structure": {"cell": {"a": 4.506, "c": 6.354}, "sites": [["Ta", "4i", 0, 0.5, 0.2491], ["Nb", "1a", 0, 0, 0], ["Ru", "1b", 0, 0, 0.5], ["Ru", "1c", 0.5, 0.5, 0], ["Ru", "1d", 0.5, 0.5, 0.5]], "relaxed_in": "r²SCAN", "starting_structure": "a calculated one from the Alexandria database"}, "ground_state": {"method": "r²SCAN", "program": "our DFT code", "energy_above_hull_meV_per_atom": 8, "magnetic_order": "none"}, "run_times": {"this_property": ["Our DFT code, r²SCAN single point with Bader charges (8 atoms, 640 k-points): 35 s on 4 vCPUs (AMD EPYC)."]}}